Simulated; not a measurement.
{"formula": "ScNbO4", "space_group": "Pnc2", "property": "relaxed structure and formation energy", "method": {"name": "r²SCAN", "program": "dft", "known_error": "On oxides and halides in our tests, it missed measured formation enthalpies by 0.07 eV per atom and volumes by 1% on average. Its competing phases and elements may have used any of our builds. Put on one zero, their energies agreed within 0.13 meV per atom in nine of ten, but about one magnetic run in fifty ended in another state."}, "notes": ["A learned potential took the relaxation's first steps, and DFT finished it. No distortion of lower symmetry was looked for, except any that an order of spins or orbitals brings, so the crystal may be unstable against one.", "The hull is built from a list of measured and predicted phases of these elements, in the same method. Most of those were relaxed by a learned potential and then loosely by DFT, which in a few left the potential's cell as it was.", "In our tests the cohesive energies of 22 transition metals missed by 0.4 eV per atom on average, and a compound carries its elements' errors in proportion.", "A label such as O1 counts that element's sites, in the structure's order.", "The formation energy is relative to hcp Sc (ferromagnetic in r²SCAN, unlike the real metal; the moments lower that metal by about 40 meV per Sc atom), bcc Nb and O₂ molecules.", "In a wide-gap oxide of Ti, V, Nb, Ta, Mo or W, the gap in r²SCAN is typically 0 to 15% below the measured edge of absorption, by our tests."], "structure": {"cell": {"a": 5.104, "b": 4.813, "c": 5.705}, "sites": [["Sc", "2a", 0, 0, 0], ["Nb", "2b", 0.5, 0, 0.3667], ["O", "4c", 0.189, 0.2115, 0.2853], ["O", "4c", 0.337, 0.7397, 0.5658]], "relaxed_in": "r²SCAN", "before_relaxation": {"source": "a calculated one from the Alexandria database", "space_group": "Pnc2", "cell": {"a": 5.162, "b": 4.857, "c": 5.803}, "sites": [["Sc", "2a", 0, 0, 0], ["Nb", "2b", 0.5, 0, 0.3629], ["O", "4c", 0.1863, 0.2124, 0.2836], ["O", "4c", 0.3373, 0.738, 0.561]]}}, "values": {"formation_energy_eV_per_atom": -3.347, "energy_above_hull_meV_per_atom": 14, "cohesive_energy_eV_per_atom": 6.98, "band_gap_eV": 3.82, "gap_is_direct": true, "least_direct_gap_eV": 3.82, "density_g_per_cm3": 4.78, "volume_Å3_per_atom": 11.68, "magnetic_order": "none", "dimensions_of_bonding": 3, "is_polar": true, "nearest_neighbours_Å": {"Nb–O": 1.88, "Sc–O": 2.09}, "neighbours": {"Sc": "6 O (2 at 2.09, 2 at 2.11 and 2 at 2.15 Å) [ScO₆ octahedron, angles 76 to 108°]", "Nb": "6 O (2 at 1.88, 2 at 1.94 and 2 at 2.23 Å) [NbO₆ octahedron, uneven bonds, angles 77 to 106°]", "O1": "1 Nb at 1.94 Å and 2 Sc at 2.09 and 2.15 Å", "O2": "2 Nb at 1.88 and 2.23 Å and 1 Sc at 2.11 Å"}, "shortest_distances_of_other_pairs_Å": {"Sc–Nb": 3.3, "Sc–Sc": 3.73, "Nb–Nb": 3.73}, "lowest_mixture_of_other_formulas": [{"formula": "Sc11Nb3O24", "space_group": "P1", "share_of_atoms": 0.576, "formation_energy_eV_per_atom": -3.614, "structure_is_from": "the Materials Project"}, {"formula": "Nb2O5", "space_group": "C2/c", "share_of_atoms": 0.424, "formation_energy_eV_per_atom": -2.889, "structure_is_from": "the Materials Project"}], "energy_above_that_mixture_meV_per_atom": -40}, "measured": ["Measured on ScNbO4 (monoclinic wolframite-type, P2/c): band gap 4.8 eV (powder, UV-vis diffuse reflectance).", "Measured on ScNbO4 (P2/c): optical gap 4.8 eV (from a fit with excitons, not a Tauc plot, at room temperature, by diffuse reflectance, on a powder)."], "notes_on_the_results": {"notes": ["Through its 6 O, Sc shares edges with 2 Nb, and corners with 4 Sc (Sc–O–Sc 124°) and 4 Nb. Through its 6 O, Nb shares edges with 2 Sc, and corners with 4 Sc and 4 Nb (Nb–O–Nb 130°).", "The crystal lies 14 meV per atom above another structure of this formula, one from the Materials Project in space group P2/c. That structure has a formation energy of −3.360 eV per atom and 11.6 Å³ per atom, and is listed with 12 atoms in its primitive cell. On its own mesh of k-points, that structure's gap is 4.0 eV in r²SCAN. The Materials Project or the COD lists a sample in that space group.", "No moments survive from a start with parallel spins.", "The band gap is direct, at Γ."]}, "run_times": {"relaxation_and_ground_state": ["The learned potential PET-MAD, first guess at the structure, which DFT may not use (12 atoms): 19 s on 4 vCPUs (AMD EPYC).", "r²SCAN single point, 2 runs (12 atoms): 12 s (72 k-points, spin-polarised) and 16 s (256 k-points) on 4 vCPUs (AMD EPYC).", "r²SCAN relaxation (12 atoms, 72 k-points, 5 steps): 14 s on 4 vCPUs (AMD EPYC).", "r²SCAN single point with band energies, 2 runs (12 atoms, 72 k-points): 8 s (bands at 11 k-points) and 18 s (bands at 95 k-points) on 4 vCPUs (AMD EPYC).", "Together these used 5.8 vCPU-minutes."]}}